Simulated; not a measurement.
{"formula": "NbFeRu2", "space_group": "Fm-3m", "property": "orbital make-up of the electronic states", "method": {"name": "r²SCAN, with Löwdin's projections of the states", "program": "our DFT code", "known_error": "In our tests on 61 crystals, our DFT code and VASP agreed within 0.05 eV on a centre and 1 point on a share nine times in ten, but another choice of orbitals often changes a share by 10 to 60% of itself, and typically moves a centre by 0.1 eV, or by 0.3 for an early metal's d and 0.7 for a metal's p."}, "notes": ["Our DFT code projects the states on free atoms' orbitals, made orthogonal by Löwdin's method, and our own script averages over energy, so counts and shares are approximate.", "A shell's centre is the mean energy of the middle 80% of its filled states, over all its element's atoms, and its marks are the means around their 10% and 90% points. Its count includes its share of the bonds, so a formally empty shell has one too.", "Energies are from the Fermi level, and states are counted down to −12 eV, or −17 for Nb 4d. A shell may have gaps between its marks, so its centre is a mean and needn't be a level. Weight in a distant band can pull a mark far out, and the centre too.", "Densities of states are of both spins, and are converged to about 5%, except beside narrow peaks and in dips. Those at the Fermi level are averaged over about 0.1 eV, so beside a steep edge they take in its tail.", "The rest of the states lies in shells that aren't named, such as most elements' outer s, or in no orbital, as between the atoms. Most metals' empty p shells aren't projected on, so their neighbours' counts and shares take in part of that weight.", "The remaining notes are on the crystal's structure and ground state.", "r²SCAN can give a metal moments that are too large, or that the real one lacks, and can choose the wrong order."], "caution": "The crystal's structure or ground state is in some doubt; see the notes after the results.", "values": {"filled_shells": {"Nb 4d": {"electrons_per_atom": 4.1, "centre_eV": -3.3, "lower_mark_eV": -5.4, "upper_mark_eV": -1.1}, "Fe 3d": {"electrons_per_atom": 6.3, "centre_eV": -3.98, "lower_mark_eV": -5.4, "upper_mark_eV": -1.6}, "Ru 4d": {"electrons_per_atom": 7.4, "centre_eV": -2.89, "lower_mark_eV": -5.1, "upper_mark_eV": -1.1}}, "states_at_the_fermi_level_per_eV_per_atom": 0.28, "mean_states_per_eV_per_atom_in_ranges_from_the_fermi_level": {"−1.5 to 0 eV": 0.69, "−0.3 to 0 eV": 0.29, "0 to 0.3 eV": 0.35, "0 to 1.5 eV": 1.09}, "shares_at_the_fermi_level_percent": {"Ru 4d": 36, "Nb 4d": 24, "Fe 3d": 22, "the rest": 17}, "states_at_the_fermi_level_per_eV_per_atom_of_its_element": {"Nb 4d": 0.27, "Fe 3d": 0.25, "Ru 4d": 0.2}}, "structure": {"cell": {"a": 6.153}, "sites": [["Nb", "4a", 0, 0, 0], ["Fe", "4b", 0.5, 0.5, 0.5], ["Ru", "8c", 0.25, 0.25, 0.25]], "relaxed_in": "r²SCAN", "starting_structure": "a calculated one from the Alexandria database"}, "ground_state": {"method": "r²SCAN", "program": "our DFT code", "energy_above_hull_meV_per_atom": 0, "magnetic_order": "ferromagnetic"}, "notes_on_the_results": {"notes": ["Within 1.5 eV of the Fermi level the density of states, per eV and atom and averaged over about 0.1 eV, is highest (1.76) at +1.15 eV. Within 1.5 eV of the Fermi level it is lowest (0.28) at the Fermi level.", "The remaining notes are on the crystal's structure and ground state.", "The ground state leaves out spin–orbit coupling, which is strong on Ru, and can change or remove the moments, and with them the order and any gap."]}, "run_times": {"this_property": ["Our DFT code, r²SCAN single point with density of states (4 atoms, 10×10×10 k-mesh, 19×19×19 k-mesh for the density of states, spin-polarised): 40 s on 4 vCPUs (Intel Xeon)."]}}